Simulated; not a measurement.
{"formula": "Sc3TiO6", "space_group": "P-1", "property": "a calculation that gave no result", "of": {"calculation": "a core-hole calculation", "settings": {"element": "Ti", "functional": "r2scan+u"}}, "method": {"name": "a core-hole calculation in r²SCAN+U, for the crystal as relaxed in r²SCAN+U (U = 1.4 eV on Ti)", "program": "dft"}, "notes": ["The remaining notes are on the crystal's structure and ground state.", "The crystal's structure is within 0.1 Å of space group R-3.", "r²SCAN+U can choose the wrong magnetic order, or give one to a crystal that really has none.", "A U can give moments to a compound with one d electron that really has none, as it does the metal SrVO₃, and VO₂, whose ions really pair.", "With a U, an order of the d orbitals can distort a crystal far more than it really does."], "caution": "The crystal's structure or ground state is in some doubt; see the notes after the results.", "structure": {"cell": {"a": 6.137, "b": 6.177, "c": 6.183, "alpha": 92.14, "beta": 92.21, "gamma": 91.6}, "sites": [["Sc", "2i", 0.0604, 0.5714, 0.7546], ["Sc", "2i", 0.2471, 0.9408, 0.4324], ["Sc", "2i", 0.4313, 0.2492, 0.9384], ["Ti", "1a", 0, 0, 0], ["Ti", "1h", 0.5, 0.5, 0.5], ["O", "2i", 0.0347, 0.9004, 0.684], ["O", "2i", 0.0985, 0.3133, 0.9634], ["O", "2i", 0.1914, 0.5869, 0.4256], ["O", "2i", 0.3105, 0.9667, 0.0961], ["O", "2i", 0.4081, 0.5748, 0.8143], ["O", "2i", 0.4253, 0.1859, 0.5923]], "relaxed_in": "r²SCAN+U (U = 1.4 eV on Ti)", "starting_structure": "a calculated one from the Alexandria database"}, "ground_state": {"method": "r²SCAN+U", "program": "dft", "energy_above_hull_meV_per_atom": 4, "magnetic_order": "ferromagnetic", "kind_of_order_is_decided_in_this_method": false}, "notes_on_the_results": {"notes": ["The DFT code gave no binding energy, since with the hole the supercell's moments or occupations changed by more than it allows for a hole.", "The remaining notes are on the crystal's structure and ground state.", "The crystal's relaxation began in space group R-3 with 20 atoms in the primitive cell, and didn't keep that symmetry.", "The magnetic order is undecided, since the lowest states are too close to rank with confidence.", "The gap depends on the order: in r²SCAN+U and on the same k-points, another state, with opposed spins and no net moment, has a gap that is 0.16 eV wider."]}, "run_times": {"this_calculation": ["r²SCAN+U single point (20 atoms, 54 k-points, spin-polarised): 16 s on 16 vCPUs (AMD EPYC).", "PBEsol+U DFPT permittivity and Born charges with their ground state (20 atoms, 90 k-points, further k-points of its own for the field's response, spin-polarised): 5.5 min on 16 vCPUs (AMD EPYC).", "pydefect, image-charge correction: 2 s on 4 vCPUs (Intel Xeon).", "r²SCAN+U ΔSCF core-level binding energy from a ground state and a core-hole run, with its final state rejected (40 atoms, 3×3×3 k-mesh, spin-polarised): 12 min on 16 vCPUs (AMD EPYC).", "Together these used 4.9 vCPU-hours."]}}